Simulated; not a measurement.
{"formula": "Sm2SCl4", "space_group": "C2/c", "property": "pair of antisites", "of": {"defect": "Cl and S on each other's sites", "charge": 0}, "method": {"name": "r²SCAN supercell, relaxed in a fixed cell", "program": "our DFT code", "known_error": "It wasn't checked against measurement; in our tests larger cells changed it by up to 0.52 eV, and may change it by more where the two atoms aren't neighbours or leave their sites."}, "notes": ["Two nearby atoms of unlike elements, from among Cl and S, were exchanged in a supercell of 84 atoms that repeats every 13.6 Å, and all atoms were relaxed in the fixed cell.", "Only the neutral defect was calculated, though in a crystal with a gap a charged one may cost less.", "An element's sites are numbered in the order in which the structure lists them.", "The remaining notes are on the crystal's structure and ground state.", "Sm is calculated as trivalent, with its 4f electrons held in the core, so their moment and levels are left out. Its PAW file is pslibrary's, regenerated with an added f projector that was set by agreement with VASP.", "Sm's empty 4f level may really lie below the conduction band, and narrow the gap.", "The gap in r²SCAN is usually too narrow, unless a real 4f level lies inside it."], "structure": {"cell": {"a": 15.259, "b": 6.429, "c": 7.032, "beta": 98.06}, "sites": [["Sm", "8f", 0.1073, 0.2072, 0.0778], ["S", "4e", 0, 0.9347, 0.25], ["Cl", "8f", 0.0885, 0.3952, 0.4245], ["Cl", "8f", 0.2202, 0.0804, 0.8198]], "relaxed_in": "r²SCAN", "starting_structure": "a measured one from the Crystallography Open Database"}, "values": {"energy_to_exchange_two_nearby_atoms_eV": 0.78}, "ground_state": {"method": "r²SCAN", "program": "our DFT code", "energy_above_hull_meV_per_atom": 2, "magnetic_order_without_4f_moments": "none"}, "notes_on_the_results": {"notes": ["The cheapest pair is Cl1–S (3.41 Å), whose exchange takes 0.78 eV.", "The mean distance to the atoms that were nearest to each site goes from 2.77 to 2.69 Å with S on Cl1's site (2 Sm) and from 2.79 to 2.90 Å with Cl on S's site (4 Sm).", "The crystal's gap in r²SCAN is 3.91 eV, and the swap leaves 2.0 electrons in it, about 0.6 eV above the valence band. Further filled levels lie up to about 0.2 eV above the valence band.", "A learned potential (PET-OMat) gave DFT its first guesses, and found no other low minimum by pushing the atoms around this pair, leaving aside any in which it goes back. Also relaxed: Cl2–S (3.33 Å), 0.04 eV higher; Cl1–S (3.53 Å), 0.07 eV higher; Cl1–S (3.86 Å), 0.11 eV higher. The relaxation kept any symmetry that the pair has, which may be all that stops its atoms from going back."]}, "run_times": {"this_property": ["The learned potential PET-OMat, relaxations of a supercell with an antisite pair (84 atoms, 4 defect positions): 33 s on 16 vCPUs (AMD EPYC).", "Our DFT code, r²SCAN relaxation in a fixed cell, 5 runs (84 atoms, 4 k-points): from 27 s to 47 s (both of those: 4 steps) on 16 vCPUs (AMD EPYC), summing to 3.0 min.", "Our DFT code, r²SCAN single point, 12 runs (84 atoms): from 27 s (2×2×2 k-mesh) to 47 s (4 k-points, spin-polarised) on 16 vCPUs (AMD EPYC), summing to 7.3 min.", "Our DFT code, r²SCAN single point, 2 runs (14 atoms): 11 s (24 k-points) and 15 s (48 k-points) on 4 vCPUs (AMD EPYC).", "Together these used 2.9 vCPU-hours.", "Its runs, timed or not, include those on the perfect crystal."]}}